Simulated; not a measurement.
{"formula": "Ca4Ti4O11", "space_group": "Pm", "property": "effective masses", "method": {"name": "r²SCAN+U without spin–orbit coupling or phonons, as the bare bands' conductivity masses, averaged over each edge's carriers at 300 K", "program": "The DFT code and BoltzTraP2 26.3.1"}, "notes": ["A carrier's mass is the harmonic mean over directions.", "The distance to the next band is the least at one k-point, among the states within 0.1 eV of the edge.", "The moments are held in their order, which a real crystal may have lost at 300 K. Another order, even of nearly the same energy, can halve or double a heavy mass.", "These masses can depend strongly on the U, and with the same U two codes differed by a quarter in one of our tests. Real carriers in such a crystal may hop as small polarons, which are left out.", "The remaining notes are on the crystal's structure and ground state.", "r²SCAN+U can choose the wrong magnetic order, or give one to a crystal that really has none."], "caution": "Some of these results are doubtful; see the notes after them.", "structure": {"cell": {"a": 5.385, "b": 7.642, "c": 5.487, "beta": 89.99}, "sites": [["Ca", "1a", 0, 0, 0], ["Ca", "1a", 0.4689, 0, 0.5007], ["Ca", "1b", 0.4921, 0.5, 0.4305], ["Ca", "1b", 0.9818, 0.5, 0.9171], ["Ti", "2c", 0.4949, 0.2442, 0.9673], ["Ti", "2c", 0.9814, 0.2514, 0.4686], ["O", "1a", 0.566, 0, 0.9176], ["O", "1a", 0.9024, 0, 0.4242], ["O", "1b", 0.0658, 0.5, 0.48], ["O", "2c", 0.1887, 0.2098, 0.7407], ["O", "2c", 0.2721, 0.2178, 0.2378], ["O", "2c", 0.6953, 0.2949, 0.6672], ["O", "2c", 0.7653, 0.3033, 0.1663]], "relaxed_in": "r²SCAN+U (U = 1.4 eV on Ti)", "starting_structure": "a calculated one from the Open Quantum Materials Database"}, "values": {"electron_mass_mₑ": 1.5, "electron_masses_by_direction_mₑ": {"at 6° from [10−1]": 0.99, "along b": 1.9, "at 7° from [101]": 2.5}, "electron_density_of_states_mass_mₑ": 1.6, "effective_density_of_conduction_states_at_300_K_per_cm3": 4.9e+19, "distance_to_the_next_conduction_band_of_its_spin_eV": 0.01, "hole_mass_mₑ": 6.3, "hole_masses_by_direction_mₑ": {"at 7° from [10−1]": 5.5, "along b": 5.9, "at 6° from [101]": 8.2}, "hole_density_of_states_mass_mₑ": 8.8, "effective_density_of_valence_states_at_300_K_per_cm3": 6.5e+20, "distance_to_the_next_valence_band_of_its_spin_eV": 0.0}, "ground_state": {"method": "r²SCAN+U", "program": "dft", "energy_above_hull_meV_per_atom": 76, "magnetic_order": "antiferromagnetic"}, "notes_on_the_results": {"notes": ["The gap of these bands, 0.53 eV, is well under HSE06's, 0.91, so their edges may be other states than the real ones, or have other shapes.", "The magnetic cell is twice as large as the crystal's primitive cell. That folds the bands, so the next band can be the same one, brought from another wavevector.", "The remaining notes are on the crystal's structure and ground state.", "Against the structure on which the magnetic orders were first compared, the lowest one's relaxation shifts atoms by up to 0.05 Å.", "Where a spin is spread over several atoms, as here, the gap in r²SCAN+U was mostly from a tenth to nearly all of HSE06's in our tests."], "on_the_method": {"known_error": "We have no test on magnets or on bands as narrow as its holes', whose masses depend strongly on the functional and the U, and whose real carriers often hop as small polarons."}}, "run_times": {"this_property": ["r²SCAN+U single point with band energies, 6 runs (38 atoms, 200 k-points, spin-polarised): from 2.4 min (bands at 1 k-point) to 12 min (bands at 320 k-points) on 16 vCPUs, summing to 47 min.", "BoltzTraP2, band interpolation and Boltzmann transport (38 atoms, 16 bands, 549 irreducible k-points): 6 s on 4 vCPUs (AMD EPYC).", "Together these used 13 vCPU-hours."]}}